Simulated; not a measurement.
{"formula": "BiI3", "space_group": "R-3", "property": "the band gap in LAK, TASK, mTASK or HLE17, semilocal stand-ins for a hybrid", "method": {"name": "a meta-GGA made for gaps, starting from the crystal as relaxed in r²SCAN+rVV10", "program": "VASP 6.6.1", "settings": {"functional": "LAK"}, "run_in": "LAK", "in_general": "Each meta-GGA is self-consistent on the ground state's structure and magnetic order, without spin–orbit coupling. In our tests against measured gaps, mean errors for s–p semiconductors and wide-gap insulators were: TASK +0.1 and −0.5 eV, mTASK +0.4 and +0.5, LAK −0.2 and −2.4, HLE17 −0.3 and −1.7, and r²SCAN −0.6 and −2.5. All were low for oxides with empty d shells, and TASK averaged −0.7 in oxides and fluorides. VASP gives the levels, and our own scripts find the band edges. Any check in GPAW calls Libxc through a wrapper of our own for LAK and HLE17, and makes some of its PAW files afresh."}, "structure": {"cell": {"a": 7.55, "c": 20.871}, "sites": [["Bi", "6c", 0, 0, 0.1666], ["I", "18f", 0.0033, 0.3353, 0.9198]], "relaxed_in": "r²SCAN+rVV10", "starting_structure": "a measured one from the Crystallography Open Database"}, "values": {"band_gap_in_LAK_in_eV": 2.86, "excess_of_the_least_direct_gap_over_the_band_gap_in_LAK_in_eV": 0.02}, "notes_on_the_results": {"notes": ["Band gap in LAK, by VASP, on the structure that r²SCAN+rVV10 gave: 2.86 eV, indirect, from a point near k = (0.09, 0.08, 0.89) to a point near k = (0, 0, 1). At their nearest, the two edges' k-points lie 0.15 Å⁻¹ apart. The least direct gap is 2.88 eV, at a point near k = (0, 0, 1). Here k is in the reciprocal axes of the conventional cell.", "Band gap in r²SCAN+rVV10 itself, by our DFT code in the ground state: 2.72 eV, indirect, from a point near k = (0.09, 0.11, 0.76) to a point near k = (0, 0, 1)."]}, "run_times": {"this_calculation": ["VASP, LAK ground state and band-edge search (8 atoms, 3×3×3 k-mesh): 4.0 min on 16 vCPUs (Intel Xeon)."]}}